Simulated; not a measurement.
{"what": "the F 1s, Si 2p and O 1s XPS lines at a defect", "defect": "a dangling bond on Si, backed by three O", "passivant": "F", "place": "5.9 Å into the amorphous SiO₂ from interface 1, Si(001) under nitrided SiO₂", "stack": "nitrided SiO₂ on Si(001)", "series": ["XPS lines: one dangling bond's passivants (at H148, a dangling bond on Si, backed by three O) in a stack of nitrided SiO₂ on Si(001), by the passivant", "XPS lines: F on the dangling bonds in a stack of nitrided SiO₂ on Si(001)"], "model": "The clean cell has 262 atoms and is 12.2 × 12.2 Å in the plane. It repeats 18 Å of Si and 12 Å of amorphous SiO₂, with no vacuum. In the plane the Si has r²SCAN's lattice constant (a = 5.444 Å). The film is one small, fully bonded network of about 2.3 g/cm³, which stands in for the glass. It has six N atoms near interface 1 and three near interface 2, but its band edges and permittivity are taken as the pure oxide's. The channel's atoms with one, two and three bonds to O or N number 4, 4 and 2 at interface 1, and 4, 6 and 1 at interface 2. The cell is one of 48 networks that were annealed by switching bonds under a model of springs, with five H atoms on chosen sorts of site. The learned potential PET-MAD relaxed the lowest, and r²SCAN chose among eight for a low energy, a clean gap, a small field in the channel and a usual density. The cell was aged until 47 anneals and pushes with PET-MAD proposed nothing that r²SCAN put 0.01 eV lower. r²SCAN then relaxed its atoms and its period. A real interface has many local structures, and this is only one.", "method": "XPS binding energies by ΔSCF in VASP 6.6.1, with plane waves to 420 eV and PAW potentials, in the screened hybrid HSE06, the meta-GGA r²SCAN and the GGA PBEsol, each self-consistent. A binding energy is the total energy with one core electron taken from one atom, less the ground state's, with the atoms held. The valence electrons relax about the hole. The hole is spherical and has no spin, and the other core electrons are frozen, so there are no multiplets, spin–orbit splittings, satellites or widths. The structures were relaxed beforehand in our DFT code's HSE06. The runs have the one k-point (¼, ¼, ¼). The electron leaves the cell, and the hole's periodic images are removed by this study's own solution of Komsa and Pasquarello's model, with the layers' calculated optical permittivities. That leaves a lone hole at its nearest interface, with the thick layer on each side going on for ever, and with any layer of under 8.5 Å between them as it is. No layer has free carriers. The defect has the lowest form that a search found near its site, from starts that were built by rule or proposed by learned potentials. It's named as it was built, and its bonds show what it became. Only a few of the added and near atoms have a hole. Most near ones were picked for a bond to an added atom or for the largest change of their potential in our DFT code, so they aren't typical. Each charge has the spin that a search for lower electronic states found in our DFT code, and keeps it with the hole. Of the charges that stayed at the defect, those given are up to three that HSE06 has lowest as the Fermi level crosses the gap of Si, with the one at its top, and the neutral one of a bare O vacancy. None under −4 was tried, and those over +4 only for some impurities and added protons. The defect's own images are removed by that model too, with static permittivities, and its cell is lined up with the clean stack at the far atoms. The PAW files are F, H, N, O and Si_GW. VASP's warning from BRMIX comes once, as a charged cell's run starts from neutral atoms' densities, and is harmless there. Where mixing didn't settle, a run went on by direct minimisation, and any error from FEXCP is that first try's.", "known_errors": "Against measurements, this study's HSE06 values (r²SCAN's at metals) were off on average by 0.32 eV (28.4%) in 55 shifts of atoms at interfaces or defects (with the right sign in 50 of the 51 of 0.3 eV or more), 0.33 eV (12.1%) in 16 shifts between layers (with the right sign in 16 of the 16 of 0.3 eV or more) and 0.42 eV (42% of a typical shift of 1 eV) in 38 lines counted from another element's or from a metal's Fermi level. Our marks are 25% with nine right signs in ten for each of the first two groups, and 0.5 eV for the third. By those, the first misses. Without GeO₂'s values, whose miss led us to change Ge's PAW file, the first group was 0.29 eV (26.6%) off, and the first misses. 49 more measured values have no calculated one. A measured peak's assignment to a bonding is itself often inferred, and some were measured on another shell, as Ga's and Ge's 3d. Of the shifts in the first two groups, Si's 36 were 0.20 eV (10.8%) off; O's 12 were 0.50 eV (32.1%) off. As a test of the frozen core, HSE06's shifts between gas molecules were set against all-electron ΔSCF in PySCF: F 1s was, on average over 9 shifts, 0.05 eV (3%) off, mostly too large; Si 2p was, on average over 5 shifts, 0.26 eV (12%) too large; O 1s was, on average over 15 shifts, 0.02 eV (1%) off. In r²SCAN, a cell of twice the area moved six shifts in three clean stacks by up to 0.04 eV (4% of a shift of 1 eV), and a 4 × 4 mesh of k-points by up to 0.01. A shift between two layers includes this model's interface dipole. Its error can only be judged from the band offsets, which have the functional's own error too. Over this study's defects the size checks average 0.02, 0.03 and 0.07 eV at charges 0, ±1 and ±2 (about 9, 3 and 6% of the initial-state changes), though far-reaching forms have none. At ±3 and ±4, where few have one, the correction for the defect's images averages 0.4 eV (25%). No higher charge has one, so those are the least sure. ", "conventions": "A shift is positive where the binding energy is higher, and counts from a layer's mean line in the clean stack: Si 2p from that of the Si and O 1s from that of the amorphous SiO₂. A mean line is that of the layer's regular inner atoms, with their mean initial state and the mean screening of up to three of them. A shift's initial-state part is that of the core's Kohn–Sham level in the ground state, and its final-state part is the rest, which comes from how the hole is screened. Each binding energy is calculated as a difference from the same line in a gas, and put on an absolute scale by the measured F 1s at 694.23 eV in HF (as given in Huang, J. Chem. Theory Comput., 20, 7990, 2024), Si 2p at 107.3 eV in SiH₄ (as given in Ozaki, arXiv:1607.05544, 2016) and O 1s at 539.9 eV in H₂O (as given in Huang, J. Chem. Theory Comput., 20, 7990, 2024). A shift uses no measured value. The valence edge of Si is its bulk's, at the layer's middle in the clean stack, in each functional's own bands, and a crystal's includes spin–orbit coupling. Its distance from this cell's last filled level is our DFT code's, with r²SCAN's for PBEsol. A measurement from the Fermi level is higher by that level's height over the edge. An IAO charge is an atom's charge in our DFT code's intrinsic atomic orbitals, in HSE06, without the hole. Atoms keep their numbers in the clean stack. A depth counts from the plane that divides two layers, which an interface's own atoms can lie on either side of. Both interfaces are Si(001) under nitrided SiO₂. Added atoms follow the last. A change is an atom's binding energy with the defect, less its own in the clean stack. Places in Å count from the defect's centre, with z across the layers.", "mean_lines_of_the_clean_stack": [{"line": "Si 2p", "layer": "Si", "inner_atoms": 90, "of_which_a_hole_counts_in_the_mean": 1, "shift_eV": "the zero", "Si 2p binding energy from the valence edge of Si, eV": {"HSE06": 99.14, "r²SCAN": 99.28, "PBEsol": 99.6}, "standard_deviation_of_their_initial_state_shifts_in_PBEsol_eV": 0.07, "slope_of_the_layer's_initial_state_shifts_along_z_in_PBEsol_eV_per_nm": 0.01, "part of the line that is screening by the other layers, in the continuum model, eV": 0.02}, {"line": "Si 2p", "layer": "amorphous SiO₂", "inner_atoms": 15, "of_which_a_hole_counts_in_the_mean": 3, "shift_eV": {"HSE06": 4.03, "r²SCAN": 4.15, "PBEsol": 3.76}, "Si 2p binding energy from the valence edge of Si, eV": {"HSE06": 103.17, "r²SCAN": 103.43, "PBEsol": 103.36}, "standard_deviation_of_their_initial_state_shifts_in_PBEsol_eV": 0.15, "slope_of_the_layer's_initial_state_shifts_along_z_in_PBEsol_eV_per_nm": -0.05, "part of the line that is screening by the other layers, in the continuum model, eV": -0.24}, {"line": "O 1s", "layer": "amorphous SiO₂", "inner_atoms": 36, "of_which_a_hole_counts_in_the_mean": 3, "shift_eV": "the zero", "O 1s binding energy from the valence edge of Si, eV": {"HSE06": 532.2, "r²SCAN": 532.53, "PBEsol": 532.69}, "standard_deviation_of_their_initial_state_shifts_in_PBEsol_eV": 0.14, "slope_of_the_layer's_initial_state_shifts_along_z_in_PBEsol_eV_per_nm": -0.05, "part of the line that is screening by the other layers, in the continuum model, eV": -0.22}], "the_same_atoms_in_the_clean_stack": [{"atom": "Si147", "place": "5.8 Å into the amorphous SiO₂ from interface 1", "bonds_angstrom": {"H148": 1.459, "O196": 1.627, "O199": 1.628, "O206": 1.631}, "iao_charge": 1.58, "Si 2p shift, eV": {"HSE06": 3.46, "r²SCAN": 3.57, "PBEsol": 3.2}, "parts_of_PBEsol's_shift_eV": {"initial_state": 0.99, "final_state": 2.21}}, {"atom": "O206", "place": "5.5 Å into the amorphous SiO₂ from interface 2", "bonds_angstrom": {"Si156": 1.628, "Si147": 1.631}, "bond_angles_degrees": [153], "iao_charge": -0.91, "O 1s shift, eV": {"HSE06": -0.05, "r²SCAN": -0.03, "PBEsol": -0.05}, "parts_of_PBEsol's_shift_eV": {"initial_state": 0.02, "final_state": -0.07}}], "with_the_defect": [{"charge": "0", "net_spin_moment_mu_B": 0, "Fermi levels at which our DFT code's HSE06 has it lowest of the charges that stayed at the defect, in eV over the valence edge of Si where that layer comes nearest, in a gap of 1.13 eV": [0.0, 1.13], "place": "5.6 Å into the amorphous SiO₂ from interface 2", "new_bonds_angstrom": {"Si147–F263": 1.58}, "atoms_with_a_hole": [{"atom": "F263", "which": "added", "place": "5.1 Å into the amorphous SiO₂ from interface 2", "bonds_angstrom": {"Si147": 1.576}, "iao_charge": -0.54, "F 1s binding energy from the valence edge of Si, eV": {"HSE06": 686.29, "r²SCAN": 686.67, "PBEsol": 686.71}}, {"atom": "Si147", "which": "bonded to the added F", "place": "5.7 Å into the amorphous SiO₂ from interface 1", "bonds_angstrom": {"F263": 1.576, "O196": 1.611, "O199": 1.611, "O206": 1.614}, "iao_charge": 1.89, "Si 2p shift, eV": {"HSE06": 4.48, "r²SCAN": 4.59, "PBEsol": 4.15}, "parts_of_PBEsol's_shift_eV": {"initial_state": 1.74, "final_state": 2.41}, "change_eV": {"HSE06": 1.03, "r²SCAN": 1.02, "PBEsol": 0.95}, "parts_of_PBEsol's_change_eV": {"initial_state": 0.74, "final_state": 0.21}}, {"atom": "O206", "which": "2.0 Å from the defect's centre", "place": "5.5 Å into the amorphous SiO₂ from interface 2", "bonds_angstrom": {"Si147": 1.614, "Si156": 1.636}, "bond_angles_degrees": [152], "iao_charge": -0.91, "O 1s shift, eV": {"HSE06": 0.32, "r²SCAN": 0.32, "PBEsol": 0.29}, "parts_of_PBEsol's_shift_eV": {"initial_state": 0.24, "final_state": 0.05}, "change_eV": {"HSE06": 0.37, "r²SCAN": 0.35, "PBEsol": 0.34}, "parts_of_PBEsol's_change_eV": {"initial_state": 0.22, "final_state": 0.12}}], "near_atoms_angstrom": {"Si147": [-0.5, 0.33, -0.51], "F263": [0.5, -0.33, 0.51], "O206": [-0.84, 1.78, 0.12], "O199": [0.24, 0.33, -1.94], "O196": [-1.75, -0.68, -0.65], "Si176": [1.58, 1.12, -2.37], "Si159": [-2.09, -2.26, -0.76], "O249": [0.09, 0.27, 3.23], "Si156": [-0.44, 3.09, 1.01], "O211": [1.27, -2.95, 0.8], "O248": [2.86, 0.56, -1.56], "O190": [2.38, -0.59, 2.26], "O253": [-1.31, -3.08, 0.39], "O200": [1.34, 2.6, -1.73], "O227": [1.35, -2.59, -1.88], "O238": [-0.41, -2.26, 2.73], "Si183": [-0.15, -3.27, 1.52], "Si179": [-0.98, -0.92, 3.39], "Si161": [1.68, 0.47, 3.25]}, "PBEsol's initial-state changes of the near atoms' lines, with no hole, eV": {"Si147 2p": 0.74, "O206 1s": 0.22, "O199 1s": 0.21, "O196 1s": 0.21, "Si176 2p": 0.09, "Si159 2p": 0.1, "O249 1s": -0.08, "Si156 2p": 0.1, "O211 1s": -0.1, "O248 1s": 0.04, "O190 1s": -0.21, "O253 1s": 0.05, "O200 1s": 0.05, "O227 1s": 0.01, "O238 1s": -0.05, "Si183 2p": -0.01, "Si179 2p": -0.04, "Si161 2p": -0.11}}], "agreement_of_the_functionals_on_the_changes": {"margin": 0.1, "all methods": {"on_each_atom's_sign": {"agree": 2, "disagree": 0}, "on_each_pair's_order": {"agree": 1, "disagree": 0}}, "r²SCAN against HSE06": {"on_each_atom's_sign": {"agree": 2, "disagree": 0}, "on_each_pair's_order": {"agree": 1, "disagree": 0}, "mean_difference": -0.015, "mean_absolute_difference_as_percent_of_the_mean_size": 2.1, "mean_absolute_difference_in_changes_between_atoms_as_percent_of_their_mean_size": 1.5}, "PBEsol against HSE06": {"on_each_atom's_sign": {"agree": 2, "disagree": 0}, "on_each_pair's_order": {"agree": 1, "disagree": 0}, "mean_difference": -0.055, "mean_absolute_difference_as_percent_of_the_mean_size": 7.9, "mean_absolute_difference_in_changes_between_atoms_as_percent_of_their_mean_size": 7.6}}, "median minutes for one hole on 32 CPUs, with each functional starting from the last one's orbitals": {"PBEsol": 4.2, "r²SCAN": 5.2, "HSE06": 22.6}, "run_times": ["single points of the ground state in VASP, in PBEsol, then r²SCAN, then HSE06, 2 runs (262 atoms): 2,665 to 2,719 s each on 32 vCPUs (AMD EPYC, Intel Xeon).", "single points with a core hole in VASP, in PBEsol, then r²SCAN, then HSE06, 12 runs (262 atoms): 1,001 to 2,944 s each on 32 vCPUs (AMD EPYC, Intel Xeon)."]}